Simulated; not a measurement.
{"formula": "Sr2BN2F", "space_group": "Pnma", "property": "spin–orbit splittings at the band edges", "method": {"name": "r²SCAN with spin–orbit coupling", "program": "dft", "known_error": "In our tests on 11 semiconductors with no atom heavier than tellurium, r²SCAN's split-off energies were typically 5% under the measured ones (in Carrier and Wei, arXiv:cond-mat/0403409), while its gaps are usually too narrow, and its spin splittings have had only one test against measurement (Sakano et al., arXiv:1205.3005)."}, "notes": ["The bands, and so the gap, were made self-consistent with spin–orbit coupling, with no atom moved.", "The crystal has an inversion, which with time reversal keeps every level twofold, so no band's spins are split.", "The remaining notes are on the crystal's structure and ground state.", "The gap in r²SCAN is typically 20 to 30% too narrow, by our tests."], "values": {"r²SCAN_gap_without_the_coupling_eV": 3.05, "r²SCAN_gap_with_the_coupling_eV": 3.05, "valence_top_at": "Γ", "conduction_bottom_at": "Γ", "valence_spin_splitting_meV": 0, "valence_spin_splitting_coefficient_α_eV_Å": 0, "conduction_spin_splitting_meV": 0, "conduction_spin_splitting_coefficient_α_eV_Å": 0}, "structure": {"cell": {"a": 9.866, "b": 3.907, "c": 10.196}, "sites": [["Sr", "4c", 0.0262, 0.25, 0.1617], ["Sr", "4c", 0.1767, 0.25, 0.52], ["B", "4c", 0.2288, 0.25, 0.8276], ["N", "4c", 0.1471, 0.25, 0.9337], ["N", "4c", 0.3172, 0.25, 0.7293], ["F", "4c", 0.4537, 0.25, 0.1005]], "relaxed_in": "r²SCAN", "starting_structure": "a measured one from the Crystallography Open Database"}, "ground_state": {"method": "r²SCAN", "program": "dft", "energy_above_hull_meV_per_atom": 0, "magnetic_order": "none"}, "notes_on_the_results": {"notes": ["Without the coupling, neither edge is a threefold level that lies clear of the other bands, so no split-off energy is given."]}, "run_times": {"this_property": ["r²SCAN+SOC single point with band energies (24 atoms, 24 k-points, with a search for the band edges): 6.7 min on 16 vCPUs (AMD EPYC)."]}}